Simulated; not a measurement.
{"formula": "GdOsB4", "space_group": "Pbam", "property": "relaxed structure and formation energy", "method": {"name": "r²SCAN", "program": "dft", "known_error": "On alloys and other crystals with few anions or none in our tests, it missed measured formation enthalpies by 0.05 eV per atom and volumes by 1.5% on average. Its competing phases and elements may have used one too. Put on one zero, their energies agreed within 0.13 meV per atom in nine of ten, but about one magnetic run in fifty ended in another state."}, "notes": ["A learned potential took the relaxation's first steps, and DFT finished it. No distortion of lower symmetry was looked for, except any that an order of spins or orbitals brings, so the crystal may be unstable against one.", "The values with spin–orbit coupling rest on a further run, with no atom moved and the spins started along c. All the others leave it out.", "The hull is built from a list of measured and predicted phases of these elements, in the same method. Most of those were relaxed by a learned potential and then loosely by DFT, which in a few left the potential's cell as it was.", "In our tests the cohesive energies of 22 transition metals missed by 0.4 eV per atom on average, and a compound carries its elements' errors in proportion.", "The states at the Fermi level are averaged over about 0.1 eV.", "A label such as B1 counts that element's sites, in the structure's order.", "The formation energy is relative to ferromagnetic hcp Gd, hcp Os and α-rhombohedral B.", "Our list of phases has no other structure of this formula, so none was compared.", "r²SCAN can choose the wrong magnetic order in a metal."], "caution": "Some of these results are doubtful; see the notes after them.", "structure": {"cell": {"a": 5.985, "b": 11.583, "c": 3.581}, "sites": [["Gd", "4g", 0.1276, 0.1501, 0], ["Os", "4g", 0.1398, 0.407, 0], ["B", "4h", 0.0254, 0.6904, 0.5], ["B", "4h", 0.1118, 0.5462, 0.5], ["B", "4h", 0.1378, 0.9697, 0.5], ["B", "4h", 0.2131, 0.8149, 0.5]], "relaxed_in": "r²SCAN", "before_relaxation": {"source": "a calculated one from the Materials Project", "space_group": "Pbam", "cell": {"a": 5.999, "b": 11.605, "c": 3.588}, "sites": [["Gd", "4g", 0.1279, 0.1503, 0], ["Os", "4g", 0.1404, 0.4071, 0], ["B", "4h", 0.0252, 0.6906, 0.5], ["B", "4h", 0.1119, 0.5464, 0.5], ["B", "4h", 0.137, 0.9698, 0.5], ["B", "4h", 0.2125, 0.8146, 0.5]]}}, "values": {"formation_energy_eV_per_atom": -0.595, "energy_above_hull_meV_per_atom": 0, "cohesive_energy_eV_per_atom": 6.75, "band_gap_eV": 0.0, "states_at_fermi_level_per_eV_per_atom": 0.14, "unenhanced_sommerfeld_coefficient_mJ_per_K2_per_mol_of_atoms": 0.32, "density_g_per_cm3": 10.45, "volume_Å3_per_atom": 10.34, "magnetic_order": "antiferromagnetic", "kind_of_order_is_decided_in_this_method": false, "net_moment_μB_per_formula_unit": 0.0, "formation_energy_with_spin_orbit_eV_per_atom": -0.593, "band_gap_with_spin_orbit_eV": 0.0, "states_at_fermi_level_with_spin_orbit_per_eV_per_atom": 0.14, "dimensions_of_bonding": 3, "is_polar": false, "nearest_neighbours_Å": {"B–B": 1.71, "Os–B": 2.26, "Gd–B": 2.66}, "neighbours": {"Gd": "14 B at 2.66 to 2.79 Å, 4 Os (1 at 2.98, 1 at 2.99 and 2 at 3.14 Å) and 5 Gd (2 at 3.58, 2 at 3.78 and 1 at 3.80 Å)", "Os": "10 B at 2.26 to 2.42 Å, 1 Os at 2.73 Å and 4 Gd (1 at 2.98, 1 at 2.99 and 2 at 3.14 Å)", "B1": "3 B (1 at 1.75, 1 at 1.83 and 1 at 1.87 Å), 2 Os at 2.34 Å and 4 Gd (2 at 2.73 and 2 at 2.78 Å)", "B2": "3 B (1 at 1.71, 1 at 1.74 and 1 at 1.75 Å), 4 Os (2 at 2.40 and 2 at 2.42 Å) and 2 Gd at 2.66 Å", "B3": "3 B (1 at 1.74, 1 at 1.79 and 1 at 1.85 Å), 2 Os at 2.35 Å and 4 Gd (2 at 2.75 and 2 at 2.77 Å)", "B4": "3 B (1 at 1.83, 1 at 1.85 and 1 at 1.87 Å), 2 Os at 2.26 Å and 4 Gd (2 at 2.74 and 2 at 2.79 Å)"}, "lowest_mixture_of_other_formulas": [{"formula": "GdB4", "space_group": "P4/mbm", "share_of_atoms": 0.625, "formation_energy_eV_per_atom": -0.646, "structure_is_from": "the Materials Project"}, {"formula": "GdOs4B4", "space_group": "P4_2/n", "share_of_atoms": 0.375, "formation_energy_eV_per_atom": -0.422, "structure_is_by_analogy": true}], "energy_above_that_mixture_meV_per_atom": -33}, "notes_on_the_results": {"notes": ["The relaxed crystal is itself among the listed phases, one from the Materials Project, and the Materials Project or the COD lists a sample in its space group.", "The magnetic order is undecided, since the lowest states are too close to rank with confidence."]}, "run_times": {"relaxation_and_ground_state": ["r²SCAN single point (24 atoms, 48 k-points, spin-polarised): 23 s on 4 vCPUs (AMD EPYC).", "r²SCAN single point, 18 runs (spin-polarised): from 13 s (24 atoms, 216 k-points, light settings) to 59 s (24 atoms, 360 k-points) on 16 vCPUs (AMD EPYC), summing to 10 min.", "r²SCAN relaxation (24 atoms, 160 k-points, spin-polarised, 5 steps): 29 s on 16 vCPUs (AMD EPYC).", "r²SCAN single point with band energies (24 atoms, 360 k-points, bands at 179 k-points, spin-polarised): 96 s on 16 vCPUs (AMD EPYC).", "r²SCAN single point with density of states (24 atoms, 72 k-points, 576-point k-mesh for the density of states, spin-polarised): 46 s on 16 vCPUs (AMD EPYC).", "r²SCAN+SOC single point with density of states (24 atoms, 72 k-points, 576-point k-mesh for the density of states): 7.5 min on 16 vCPUs (AMD EPYC).", "Together these used 5.5 vCPU-hours."]}}